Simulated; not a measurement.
{"formula": "RbK5Bi2", "space_group": "P3m1", "property": "spin–orbit splittings at the band edges", "method": {"name": "r²SCAN with spin–orbit coupling", "program": "dft", "known_error": "In our tests on 11 semiconductors with no atom heavier than tellurium, r²SCAN's split-off energies were typically 5% under the measured ones (in Carrier and Wei, arXiv:cond-mat/0403409), while its gaps are usually too narrow, and its spin splittings have had only one test against measurement (Sakano et al., arXiv:1205.3005)."}, "notes": ["The bands, and so the gap, were made self-consistent with spin–orbit coupling, with no atom moved.", "The remaining notes are on the crystal's structure and ground state.", "Without spin–orbit coupling, the gap in r²SCAN+rVV10 of a compound of Pb, Bi or Po can be far wider than the real one, as it is in PbTe and Bi₂Te₃.", "With spin–orbit coupling a gap in r²SCAN+rVV10 is usually too narrow, so it needn't be nearer the real one than the gap without."], "caution": "Some of these results are doubtful; see the notes after them.", "values": {"r²SCAN_gap_without_the_coupling_eV": 0.42, "r²SCAN_gap_with_the_coupling_eV": 0.07, "valence_top_at": "Γ", "conduction_bottom_at": "Γ", "valence_spin_splitting_meV": 0, "valence_spin_splitting_coefficient_α_eV_Å": "under 0.05", "conduction_spin_splitting_meV": 0, "conduction_spin_splitting_coefficient_α_eV_Å": 0.15}, "structure": {"cell": {"a": 6.152, "c": 11.002}, "sites": [["Rb", "1a", 0, 0, 0], ["K", "1a", 0, 0, 0.3333], ["K", "1b", "1/3", "2/3", 0.4967], ["K", "1b", "1/3", "2/3", 0.8313], ["K", "1c", "2/3", "1/3", 0.1733], ["K", "1c", "2/3", "1/3", 0.6581], ["Bi", "1a", 0, 0, 0.6608], ["Bi", "1b", "1/3", "2/3", 0.1682]], "relaxed_in": "r²SCAN+rVV10", "starting_structure": "a calculated one from the Open Quantum Materials Database"}, "ground_state": {"method": "r²SCAN+rVV10", "program": "dft", "energy_above_hull_meV_per_atom": 11, "magnetic_order": "none"}, "notes_on_the_results": {"notes": ["In so narrow a gap the coupling may have inverted the bands, which this calculation doesn't check.", "Without the coupling, neither edge is a threefold level that lies clear of the other bands, so no split-off energy is given.", "Spins at the valence edge: the band's two branches lie within 1 meV of each other. Near Γ they have no splitting that is linear in k, or one with a coefficient under 0.05 eV Å.", "Spins at the conduction edge: the band's two branches lie within 1 meV of each other. Near Γ they part by 2αk, with a linear coefficient α of 0.15 eV Å across [0 0 1] and next to nothing along it. The spins circle round the point at right angles to k, in Rashba's pattern. Their component along any one axis makes up at most 50% of their squared length, with each direction of k weighted by its splitting squared. Rashba's pattern makes up 100% of the spins' squared length, with the same weights.", "The remaining notes are on the crystal's structure and ground state.", "Spin–orbit coupling takes the ground state's density of states at the Fermi level from 0.00 to 0.24 per eV per atom."]}, "run_times": {"this_property": ["r²SCAN single point, 2 runs (8 atoms): 11 s (36 k-points) and 27 s (144 k-points) on 4 vCPUs (Intel Xeon).", "r²SCAN single point with band energies, 2 runs (8 atoms, 75 k-points): 20 s (bands at 35 k-points) and 37 s (bands at 69 k-points) on 4 vCPUs (Intel Xeon).", "r²SCAN+SOC single point with band energies (8 atoms, 75 k-points, with a search for the band edges over many further k-points): 16 s on 16 vCPUs (AMD EPYC).", "Together these used 11 vCPU-minutes."]}}